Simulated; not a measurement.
{"formula": "Pd3B", "space_group": "P6_322", "property": "surface energy and work function", "of": {"face": "(1 0 -1 1)", "termination": "half a plane of Pd, with Pd at 0.57 Å and Pd at 1.04 Å beneath it as cut"}, "method": {"name": "r²SCAN on a slab", "program": "dft", "known_error": "In our r²SCAN tests, work functions were 0.2 eV too low on average and up to 0.7 (37 faces of 16 crystals), and five elements' mean surface energies within 21% of measurement; compounds' are untested."}, "notes": ["The surface stress is rough: in our test on one face of a metal, it went from 0.8 to 1.9 N/m with the mesh and the thickness.", "The cut leaves half of one plane on each side, and a face that ends in a whole plane can have very different values.", "The cut breaks 51.8 Pd–Pd (2.81 to 3.00 Å) and 9.1 Pd–B (2.09 Å) bonds per nm², for the two new faces together.", "The slab is bare and stoichiometric. A learned potential (PET-OMat) chose its cut and starting positions, from which r²SCAN relaxed it. A reconstruction may have been missed, and no other thickness was tried."], "structure": {"cell": {"a": 5.043, "c": 4.821}, "sites": [["Pd", "6g", 0.3221, 0, 0], ["B", "2c", "1/3", "2/3", 0.25]], "relaxed_in": "r²SCAN", "starting_structure": "a calculated one from the Alexandria database", "slab": {"atoms": 64, "thickness_A": 12.9, "surface_cell": {"a": 5.04, "b": 13.01, "gamma": 90.0}}}, "values": {"surface_energy_J_per_m2": 1.6, "work_function_eV": 4.63, "tensile_surface_stress_averaged_over_directions_N_per_m": 1.4, "outer_atoms_move_out_from_slab_middle_A": {"Pd": -0.12}}, "ground_state": {"method": "r²SCAN", "program": "dft", "energy_above_hull_meV_per_atom": 14, "magnetic_order": "none"}, "notes_on_the_results": {"notes": ["Another cut of this face gives 1.6 J/m², as the mean of its two sides.", "The remaining notes are on the crystal's structure and ground state.", "The crystal lies 14 meV per atom above another structure of this formula, a measured one (COD 1511295) in space group Pnma."]}, "run_times": {"this_property": ["The learned potential PET-OMat, first guess at the structure, which DFT may not use (8 atoms): 12 s on 4 vCPUs (AMD EPYC).", "The learned potential PET-OMat, screening and relaxations of candidate slabs, 4 runs (at most 112 atoms): from 39 s (1 face) to 4.5 min (12 faces) on 16 vCPUs, summing to 7.0 min.", "r²SCAN relaxation in a fixed cell, 6 runs (cell with vacuum): from 37 s (24 atoms, 64 k-points, 4 steps) to 99 s (64 atoms, 24 k-points, 5 steps) on 16 vCPUs, summing to 7.2 min.", "r²SCAN single point, 9 runs: from 19 s (24 atoms, 121 k-points, cell with vacuum) to 2.7 min (64 atoms, 55 k-points, cell with vacuum) on 16 vCPUs, summing to 12 min.", "r²SCAN single point, 3 runs (8 atoms): from 21 s (1,694 k-points) to 2.3 min (1,848 k-points) on 4 vCPUs (Intel Xeon), summing to 4.1 min.", "Together these used 7.3 vCPU-hours.", "These runs were for 6 cuts of its faces together."]}}